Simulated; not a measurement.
{"formula": "Bi2Te2S", "space_group": "R3m", "property": "refractive index and optical absorption", "method": {"name": "r²SCAN with spin–orbit coupling, by independent particles, with the shift that would give HSE06's gap without the coupling, and without excitons, local fields or phonons", "program": "dft"}, "notes": ["Optical spectrum by independent particles, in the DFT code with r²SCAN and spin–orbit coupling, on the structure that r²SCAN+rVV10 relaxed, without excitons, local fields or phonons. Each transition is smeared by 0.1 eV, which limits how well an onset is placed.", "The remaining notes are on the crystal's structure and ground state.", "Without spin–orbit coupling, the gap in r²SCAN+rVV10 of a compound of Pb, Bi or Po can be far wider than the real one, as it is in PbTe and Bi₂Te₃.", "With spin–orbit coupling a gap in r²SCAN+rVV10 is usually too narrow, so it needn't be nearer the real one than the gap without."], "caution": "Some of these results are doubtful; see the notes after them.", "values": {"refractive_index_at_589_nm": null, "onset_of_direct_absorption_at_1_per_μm_eV": null}, "structure": {"cell": {"a": 4.272, "c": 30.088}, "sites": [["Bi", "3a", 0, 0, 0], ["Bi", "3a", 0, 0, 0.1934], ["Te", "3a", 0, 0, 0.3917], ["Te", "3a", 0, 0, 0.5951], ["S", "3a", 0, 0, 0.8171]], "relaxed_in": "r²SCAN+rVV10", "starting_structure": "a calculated one from the Alexandria database"}, "ground_state": {"method": "r²SCAN+rVV10", "program": "dft", "energy_above_hull_meV_per_atom": 51, "magnetic_order": "none"}, "notes_on_the_results": {"notes": ["Since the unshifted direct gap with the coupling is so narrow, none of the figures in these notes is given as a value.", "Every transition is moved up by 0.20 eV, which without the coupling would make the least direct gap 1.32 eV, as in HSE06. The coupling narrows r²SCAN's least direct gap by 1.05 eV, to 0.07 eV, which the shift makes 0.27 eV. It narrows r²SCAN's band gap by 1.02 eV, and the same change turns the 1.25 eV in HSE06 into 0.22 eV.", "Averaged over polarisations, absorption reaches 1 per μm (10⁴ cm⁻¹) at 0.38 eV, which is 0.16 eV above the band gap of 0.22 eV, and 10 per μm at 1.03 eV. At 589 nm (2.10 eV) it is 83 per μm.", "Some polarisation reaches 1 per μm at 0.35 eV, and at 0.62 eV all of them do, a spread of 0.27 eV. By axis, it is first reached at 0.35 eV across c and 0.62 eV along c.", "Up to 7 eV, the mean ε₂ has a peak of 38 at 2.0 eV.", "With the ions held, the mean permittivity is 29.51 in the static limit, for a long-wave index of 5.43 and a birefringence of 0.911. At 589 nm the mean refractive index is 4.73 (4.35 across c and 5.49 along c), with a birefringence of 1.141. That photon's energy lies above the direct gap, so the index there is the real part of a complex one, and can change fast with the wavelength. The mean index doesn't rise from 656 nm to 486, where it is 5.60 and 3.25, so it has no Abbe number.", "Sunlight (AM1.5G) offers 69.0 mA/cm² above the band gap of 0.22 eV, of which a film 500 nm thick on a mirror, with no reflection at its front, absorbs 67.7 by direct transitions. With only the radiative loss of a perfect absorber with that gap, the film's efficiency would be 2.0%.", "Without the coupling, by the same functional and shift, absorption would reach 1 per μm at 1.33 eV, which is 0.08 eV above its band gap of 1.25 eV; at 589 nm the absorption would be 53 per μm and the index 6.46; the film's efficiency would be 30.4%.", "Local fields would lower the index and the absorption most for light polarised perpendicular to its layers. The shift exceeds the unshifted direct gap with the coupling, so the strength of the absorption near the edge is uncertain. The coupling could be strong enough here to have inverted the bands, which this crystal's symmetry wouldn't show. If it has, this isn't an ordinary insulator's spectrum. With the coupling the unshifted direct gap is under 0.15 eV. In this sum one k-point at so narrow a gap stands for its whole cell of the mesh, or is missed, so the absorption near the edge and the permittivity can be out several times over.", "The remaining notes are on the crystal's structure and ground state.", "The crystal lies 51 meV per atom above another structure of this formula, a measured one (COD 9012420) in space group R-3m."], "on_the_method": {"known_error": "Our tests don't cover a spectrum that fails its checks."}}, "run_times": {"this_property": ["r²SCAN single point, 2 runs (5 atoms): 6 s (64 k-points) and 8 s (338 k-points) on 4 vCPUs (AMD EPYC).", "r²SCAN single point with band energies, 3 runs (5 atoms, 64 k-points): from 7 s (bands at 22 k-points) to 11 s (bands at 46 k-points) on 4 vCPUs (AMD EPYC), summing to 28 s.", "HSE06 single point with band energies (5 atoms, 100 k-points, bands at 8 k-points): 30 s on 16 vCPUs (AMD EPYC).", "r²SCAN+SOC single point with band energies (5 atoms, 64 k-points, with a search for the band edges over many further k-points): 15 s on 16 vCPUs (AMD EPYC).", "r²SCAN+SOC ground state and band symmetries (5 atoms, 6×6×6 k-mesh): 21 s on 16 vCPUs (AMD EPYC).", "r²SCAN+SOC single point with independent-particle optics (5 atoms, 200 k-points, 12,800-point k-mesh for the optics, 58 empty bands): 22 min on 16 vCPUs (AMD EPYC).", "r²SCAN single point with independent-particle optics (5 atoms, 200 k-points, 12,800-point k-mesh for the optics, 29 empty bands): 2.4 min on 16 vCPUs (AMD EPYC).", "r²SCAN single point with independent-particle optics (5 atoms, 121 k-points, 29 empty bands): 88 s on 4 vCPUs (AMD EPYC).", "Together these used 7.0 vCPU-hours."]}}